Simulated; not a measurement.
{"formula": "CsAu(SeO4)2", "space_group": "C2/m", "property": "band gap", "method": {"name": "HSE06, without phonons or spin–orbit coupling, but for the values that name the coupling", "program": "dft", "known_error": "In our one test on a compound with trivalent Cu, Ag or Au, the mixed-valent AgO, HSE06's gap was a few tenths of an eV narrower than the measured one, though it often overstates other metals' gaps between d levels."}, "notes": ["If this gap lies between the filled and the empty d levels of Au, excitations within that shell can absorb light far below it.", "HSE06's band edges were sought on its k-mesh, at points where the ground state's bands lie at or near their edges, and where its own levels pointed to a narrower gap. So a place that symmetry doesn't fix is usually taken from those bands, and is only rough.", "The change that spin–orbit coupling makes to the gap is from HSE06 made self-consistent with it.", "Coordinates of k are in the reciprocal axes of the conventional cell."], "values": {"band_gap_eV": 3.19, "gap_type": "direct", "valence_top_at": "near k = (0, 0.5, 0.5)", "conduction_bottom_at": "near k = (0, 0.5, 0.5)", "least_direct_gap_eV": 3.19, "band_gap_with_spin_orbit_eV": 3.27, "least_direct_gap_with_spin_orbit_eV": 3.27}, "structure": {"cell": {"a": 10.831, "b": 5.298, "c": 7.909, "beta": 115.32}, "sites": [["Cs", "2a", 0, 0, 0], ["Au", "2d", 0, 0.5, 0.5], ["Se", "4i", 0.1949, 0, 0.6446], ["O", "4i", 0.1758, 0, 0.4314], ["O", "4i", 0.3467, 0, 0.8111], ["O", "8j", 0.1124, 0.2482, 0.6918]], "relaxed_in": "r²SCAN", "starting_structure": "a calculated one, made by putting other elements into a structure from the Materials Project or the Crystallography Open Database and relaxing it with the learned potential PET-OMat"}, "ground_state": {"method": "r²SCAN", "program": "dft", "energy_above_hull_meV_per_atom": 0, "band_gap_eV": 1.89, "band_gap_with_spin_orbit_eV": 1.94, "magnetic_order": "none"}, "notes_on_the_results": {"notes": ["The valence bands are as high at the zone-boundary point k = (0.5, 0.5, 0), to within 0.01 eV.", "In hindsight, the test on AgO probably shows no error of HSE06's."]}, "run_times": {"this_property": ["HSE06 single point with band energies, 2 runs (12 atoms): 12 s (30 k-points, bands at 2 k-points) and 21 s (60 k-points, bands at 6 k-points) on 16 vCPUs (AMD EPYC).", "HSE06+SOC single point with band energies (12 atoms, 30 k-points, bands at 2 k-points): 77 s on 16 vCPUs (AMD EPYC).", "Together these used 29 vCPU-minutes."]}}